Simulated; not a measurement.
{"title": "Diffusion of C through Ni₃Si, as an interstitial", "series": ["C in silicides, between the sites", "Light impurities in Ni₃Si, between the sites"], "method": "Plane-wave PAW DFT in VASP 6.6.1, in a neutral periodic cell of the ideal crystal, of fixed size, with no spin–orbit coupling. The supercells have no spin, though PBEsol tested the guest's main structures for a moment. The learned potentials PET-MAD-S 1.6 and PET-OMat-S 1.0 proposed structures and shaped the optimiser's steps, and give none of the values. r²SCAN relaxed them with quicker settings: a coarse 2×2×2 k-mesh, a smearing of 0.2 eV, a cutoff of 400 eV, and softer PAW datasets, some with fewer semicore shells. Those also gave the guest's force constants, by central differences with the host held still. Its final energies are single points at 500 eV, with the recommended or harder datasets, on a 6×6×6 mesh in the coarse mesh's density (Harris's energy), extrapolated from a smearing of 0.1 eV to none. For those each structure was given any symmetry that it had within 0.1 Å, and stretched to those datasets' lattice, which was relaxed at 800 eV. r²SCAN+rVV10, PBEsol and RPBE gave single points at those structures on the coarse mesh, stretched to each one's own lattice (for r²SCAN+rVV10 only to first order, by the pressure), and take r²SCAN's correction for the mesh and its force constants. Each relaxed its own gases and elements.", "search": "Between them the potentials found 8 forms and tried 38 paths. r²SCAN's runs on those that could matter numbered 5 for single points, 1 for relaxations and 2 for searches for saddles. Each new saddle that converged was followed down to its ends. Twenty random cases were searched again, harder and from another seed but with the same potentials. They gave no path that was over 0.02 eV (1%) lower. The guest may push out a host atom that stays near, but the crystal has no other defect. In a real film, grain boundaries are often much faster than the lattice.", "definitions": "A migration barrier is the highest saddle of the lowest path found on which the guest can travel without end in those directions, over its lowest form. Directions are on the conventional cell's three axes. The diffusivity is a lone interstitial's, from harmonic transition-state theory for each hop found, summed over the crystal's network of them. It counts only the guest's own vibrations, and leaves out the host's, tunnelling, recrossing, expansion, melting and changes of phase. The theory fails where a barrier is under a few kT, and an error of 0.1 eV is 0.75 decades at 400 °C. The activation energy and D₀ are those of the tangent to ln D against 1/kT. The permeability is the interstitials' steady flux times a film's thickness, with 1 bar of each named gas on one side and no guest on the other. It assumes a dilute solution, surfaces in equilibrium with the gases, and that no compound of the guest forms, so under a reactive gas it's only a coefficient, to be scaled down to the guest's real activity. A relaxation volume is the defect's swelling of the crystal at a fixed shape: the rise in the cell's pressure times its volume, over the bulk modulus for an even scaling of the perfect crystal. A free crystal's can differ much where the crystal is anisotropic or its atoms shift under pressure, and a small one even in sign. The strain energy is roughly what the even swelling would release, and hasn't been taken off.", "known_errors": "The main method was set against measurements of B, C, N or O in compounds: 1 of its activation energies was off by 8% (0.17 eV too high). That had too few cases for a verdict. Any other quantity here is unchecked. In tests, a still finer mesh moved barriers by up to 0.04 eV (3%) in eight cases, harder datasets at 600 eV by up to 0.01 eV (1%) in six, and a self-consistent density by as much in five. The fine mesh's own correction can be 0.2 eV (about 10%), so the path that the coarse one chose may not be quite the lowest. The cell's size wasn't tested. Relaxation volumes come from the coarse mesh, and were up to 12% off for five interstitials, and probably about 20% for copper's vacancy, though one doubtful test gave 50%. A hop that seemed to lie well under the highest had only one single point, which can miss its top.", "host": {"name": "Ni₃Si", "structure": "Cu₃Au type", "space_group": "Pm-3m (221)", "r²SCAN lattice constants, Å": [3.466, 3.466, 3.466], "r²SCAN bulk modulus, under a uniform stretch with no relaxation, GPa": 239, "supercell": "108 sites, about 10 Å or more from their images", "formation energy, eV per atom": {"r²SCAN": -0.44, "r²SCAN+rVV10": -0.46, "PBEsol": -0.53, "RPBE": -0.43}, "r²SCAN mean Bader charges, e": {"Ni": -0.16, "Si": 0.47}}, "traps": "In r²SCAN, the Ni vacancy binds this guest by 0.53 eV. In r²SCAN, the Si vacancy binds this guest by 0.86 eV. Such traps lower the effective diffusivity, but not the steady permeation by interstitials.", "values": {"migration barrier in all three dimensions, eV": {"static": {"r²SCAN": 2.13, "r²SCAN+rVV10": 2.15, "PBEsol": 2.19, "RPBE": 1.93}, "with zero-point energies": {"r²SCAN": 2.07, "r²SCAN+rVV10": 2.09, "PBEsol": 2.13, "RPBE": 1.87}}, "agreement": "r²SCAN, r²SCAN+rVV10, PBEsol and RPBE put the lowest static barrier from 1.93 to 2.19 eV, a spread of 12% of r²SCAN's value.", "diffusivity": {"log₁₀ D, with D in m²/s": {"100 °C": {"r²SCAN": -33.6, "r²SCAN+rVV10": -33.9, "PBEsol": -34.4, "RPBE": -30.9}, "400 °C": {"r²SCAN": -20.8, "r²SCAN+rVV10": -21.0, "PBEsol": -21.3, "RPBE": -19.3}, "800 °C": {"r²SCAN": -14.8, "r²SCAN+rVV10": -14.9, "PBEsol": -15.2, "RPBE": -13.8}}, "activation energy at 400 °C, eV": {"r²SCAN": 2.13, "r²SCAN+rVV10": 2.16, "PBEsol": 2.19, "RPBE": 1.94}, "log₁₀ D₀ at 400 °C, with D₀ in m²/s": {"r²SCAN": -4.8, "r²SCAN+rVV10": -4.9, "PBEsol": -4.9, "RPBE": -4.8}}, "log₁₀ of the permeability, in atoms m⁻¹ s⁻¹": {"under CH₄ and H₂": {"100 °C": {"r²SCAN": -34.1, "r²SCAN+rVV10": -33.4, "PBEsol": -32.2, "RPBE": -30.7}, "400 °C": {"r²SCAN": -6.3, "r²SCAN+rVV10": -5.9, "PBEsol": -5.3, "RPBE": -4.4}, "800 °C": {"r²SCAN": 6.9, "r²SCAN+rVV10": 7.2, "PBEsol": 7.5, "RPBE": 8.1}}}}, "the lowest form, in r²SCAN": {"form": "The guest lies 1.73 Å from the nearest site, which is one of Ni.", "guest's nearest atoms' distances, Å": {"Ni": [1.8, 1.8, 1.8, 1.8, 1.8, 1.8]}, "guest's Bader charge, e": -0.77, "guest's Bader volume, Å³": 6.4, "quanta of the guest's vibrations, meV": [95, 95, 95], "relaxation volume, Å³": 9.8, "strain energy of the fixed cell, eV": 0.06, "atoms around the guest (x y z from it, Å)": "Ni 0.00 0.00 -1.80; Ni 0.00 -1.80 0.00; Ni -1.80 0.00 0.00; Ni 1.80 0.00 0.00; Ni 0.00 1.80 0.00; Ni 0.00 0.00 1.80; Si -1.80 -1.80 -1.80; Si 1.80 -1.80 -1.80; Si -1.80 1.80 -1.80; Si 1.80 1.80 -1.80; Si -1.80 -1.80 1.80; Si 1.80 -1.80 1.80; Si -1.80 1.80 1.80; Si 1.80 1.80 1.80"}, "the highest saddle for travel in all three dimensions, in r²SCAN": {"on a hop in which": "the guest moves 2.45 Å", "form": "The guest lies 1.23 Å from the nearest site, which is one of Ni.", "guest's nearest atoms' distances, Å": {"Ni": [1.73, 1.73, 1.97, 1.97]}, "guest's Bader charge, e": -0.93, "guest's Bader volume, Å³": 8.1, "quanta of the guest's vibrations across the path, meV": [45, 120], "relaxation volume, Å³": 11.4, "strain energy of the fixed cell, eV": 0.09, "atoms around the guest (x y z from it, Å)": "Ni 0.00 -1.06 -1.36; Ni 0.00 1.36 1.06; Ni -1.62 0.79 -0.79; Ni 1.62 0.79 -0.79; Si -1.86 -0.91 0.91; Si 1.86 -0.91 0.91; Ni 0.00 -2.47 0.77; Ni 0.00 -0.77 2.47; Ni 0.00 0.97 -2.68; Ni 0.00 2.68 -0.97; Ni -1.76 -2.64 -0.91; Ni 1.76 -2.64 -0.91; Ni -1.76 0.91 2.64; Ni 1.76 0.91 2.64; Si -1.84 -0.88 -2.70; Si 1.84 -0.88 -2.70; Si -1.84 2.70 0.88; Si 1.84 2.70 0.88"}, "path": {"about": "These hops can be repeated without end, with any steps between forms that differ by under 0.35 Å, which are taken to have no barrier and aren't listed. Energies here are r²SCAN's with the quicker settings, which can be 0.1 eV or more off, over form A, which is the lowest. A form with no energy wasn't fully relaxed in DFT, and its shape may be a learned potential's.", "forms": {"A": {"energy, eV": 0.0, "form": "The guest lies 1.73 Å from the nearest site, which is one of Ni.", "guest's nearest atoms' distances, Å": {"Ni": [1.8, 1.8, 1.8, 1.8, 1.8, 1.8]}}, "B": {"energy, eV": null, "form": "The guest lies 1.73 Å from the nearest site, which is one of Ni.", "guest's nearest atoms' distances, Å": {"Ni": [1.85, 1.85, 1.85, 1.85], "Si": [1.94, 1.94]}}}, "hops": [{"from": "A", "to": "B", "in which": "the guest moves 2.45 Å", "top, eV": 2.09}, {"from": "B", "to": "A", "in which": "the guest moves 2.45 Å", "top, eV": 2.09}]}, "run_times": ["a perfect crystal, relaxed in r²SCAN in VASP, 5 runs (1 to 4 atoms): 64 to 166 s each on 32 vCPUs (AMD EPYC, Intel Xeon).", "a perfect crystal, relaxed in PBEsol in VASP, 4 runs (1 to 4 atoms): 35 to 103 s each on 32 vCPUs (AMD EPYC, Intel Xeon).", "a perfect crystal, relaxed in RPBE in VASP, 4 runs (1 to 4 atoms): 33 to 78 s each on 32 vCPUs (AMD EPYC, Intel Xeon).", "a perfect crystal, relaxed in r²SCAN+rVV10 in VASP, 4 runs (1 to 4 atoms): 68 to 178 s each on 32 vCPUs (AMD EPYC, Intel Xeon).", "a reference gas, relaxed in r²SCAN in VASP, with its vibrations, 2 runs (2 to 5 atoms): 197 to 443 s each on 16 vCPUs (AMD EPYC).", "a reference gas, relaxed in PBEsol in VASP, with its vibrations, 2 runs (2 to 5 atoms): 195 to 223 s each on 16 vCPUs (AMD EPYC).", "a reference gas, relaxed in RPBE in VASP, with its vibrations, 2 runs (2 to 5 atoms): 90 to 269 s each on 16 vCPUs (AMD EPYC, Intel Xeon).", "a reference gas, relaxed in r²SCAN+rVV10 in VASP, with its vibrations, 2 runs (2 to 5 atoms): 550 to 2,214 s each on 16 vCPUs (AMD EPYC).", "single points in r²SCAN and r²SCAN+rVV10 in VASP, with Bader charges by critic2, and r²SCAN's levels on the fine mesh, 4 runs (108 to 109 atoms): 1,414 to 4,937 s each on 32 vCPUs (AMD EPYC, Intel Xeon).", "a PBEsol single point in VASP, on the coarse mesh, 4 runs (108 to 109 atoms): 589 to 871 s each on 16 vCPUs (AMD EPYC, Intel Xeon).", "a RPBE single point in VASP, on the coarse mesh, 4 runs (108 to 109 atoms): 456 to 863 s each on 16 vCPUs (AMD EPYC, Intel Xeon).", "a search for forms and paths with the learned potential PET-MAD-S 1.6, which only proposes structures (109 atoms): 576 s on 8 vCPUs (Intel Xeon).", "a search for forms and paths with the learned potential PET-OMat-S 1.0, which only proposes structures (109 atoms): 209 s on 8 vCPUs (Intel Xeon).", "the choice of the next runs, with any further paths from the learned potential PET-MAD-S 1.6, 4 runs: 2 s each on 4 vCPUs (AMD EPYC, Intel Xeon).", "a r²SCAN single point in VASP, to screen a proposed structure, 5 runs (109 atoms): 530 to 1,282 s each on 16 vCPUs (AMD EPYC, Intel Xeon).", "a r²SCAN relaxation in VASP, with the guest's force constants (109 atoms): 1,790 s on 32 vCPUs (AMD EPYC).", "a r²SCAN search for a saddle in VASP, with the guest's force constants and a descent to its ends, 2 runs (109 atoms): 7,455 to 8,744 s each on 32 vCPUs (AMD EPYC, Intel Xeon).", "PBEsol single points in VASP, with and without spin, 2 runs (109 atoms): 1,469 to 1,711 s each on 16 vCPUs (AMD EPYC, Intel Xeon)."]}